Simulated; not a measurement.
{"material": "amorphous SiO₂/largely crystalline HfO₂ with an oxide layer of 75% Sn and 25% Nd", "family": "dipole layers between amorphous silica and largely crystalline hafnia", "design": {"dopant": "Sn", "codopant": "Nd", "share": 25}, "added_cations_1e14_per_cm2": {"Nd": 1.81, "Sn": 5.44}, "method": "Learned potentials made this structure. NEP89 quenched the two films, and PET-MAD relaxed them, and then, with every mass set to 25 u, melted the middle of the stack at 5000 K, held it at 3200 K for 4.5 ps, cooled it to 1400 K in 9 ps and then to 100 K, and relaxed it. r²SCAN in our DFT code at 500 eV (PAW, Γ point, dipole correction) then relaxed it for up to 12 steps, towards 0.12 eV/Å. Atoms tagged 0 stayed where the potentials put them, and those tagged 2 moved as one body. The undoped stacks' and crystalline oxides' values were calculated beforehand in our DFT code, with the same PAW files. A threshold shift is the vacuum step of a blank, which is the same stack with a layer of HfO₂, less this stack's. The learned potential is poor for open 4f shells, so it melted La in place of Nd, and only the DFT relaxation tells the two apart. There Nd is trivalent, with its 4f electrons held in the core, so their levels are left out of the gap.", "check_against_measurements": "This method missed its check: for six elements, differences between mean shifts were 0.32 V off, where 0.25 was allowed and predicting no change gives 0.44. That supports a large change's direction, and not its size. The other quantities are unchecked. No measured shift was compared for Nd. No measured shift was compared for Sn.", "limits": "There is no silicon channel, gate metal or fixed charge, and the layer was put at the interface by hand. The potentials have no explicit long-range electrostatics. PET-MAD's energies favour large dipoles more than r²SCAN's do, so it probably exaggerates differences between layers. The slab's free faces can set its gap. The melt's height is fixed by an assumed volume for each oxide, which the added thickness mostly repeats.", "note": "This is one small glass. Its step scatters from glass to glass by 0.6 to 1.2 V, depending on the layer, so only the mean of many is a prediction. A state's shares are as our DFT code divides it among the atoms, and another division would give other shares.", "caution": "Some of these results are doubtful; see the notes after them.", "zero_of_the_shifts": "The blank only adds HfO₂ to HfO₂, which should shift nothing, yet its vacuum step lies 0.26 ± 0.05 V from that of the stack with no layer, for an unknown cause. So the zero of these shifts is unsure by about that much, and those from the blank were mostly more negative than the measured ones. This layer's mean shift is negative from the blank and positive from the stack with no layer, so the calculation doesn't show which way it moves a threshold.", "threshold_shift_of_all_cells_V": {"mean": -0.174, "standard_error": 0.07, "cells": 122, "mean_from_the_stack_with_no_layer": 0.072}, "r2SCAN": {"vacuum_step_hafnia_less_silica_eV": -2.13, "slab_gap_eV": 3.238, "highest_filled_state_shares": {"Si": 0.04, "O": 0.94, "Hf": 0.0, "Sn": 0.0, "Nd": 0.02}, "lowest_empty_state_shares": {"Si": 0.02, "O": 0.6, "Hf": 0.06, "Sn": 0.31, "Nd": 0.01}, "threshold_shift_V": 0.213, "largest_force_left_eV_per_angstrom": 0.1, "dopants": {"Nd": {"effective_coordination_number": 4.8, "oxygen_bond_angstrom": 2.348, "share_of_its_oxygens_on_Si": 0.5, "share_of_its_oxygens_on_Hf": 0.3}, "Sn": {"effective_coordination_number": 5.15, "oxygen_bond_angstrom": 2.041, "share_of_its_oxygens_on_Si": 0.37, "share_of_its_oxygens_on_Hf": 0.59}}, "Si_O_Si_bridges": 40, "oxygens_on_one_Si": 16, "O_O_bonds": 0}, "structure_from_the_learned_potentials": {"cell_angstrom": [10.5, 10.5, 29.0], "elements": "Si Si O O Si O Si O O O O O Si O O O Si O O O O Si O O Si O O O O O Si O O O O O O Si O O Si O O O Si O O O O O O Si O Si O O O Si O Si Si O Si Si Si Si Si O Si O Si O O O O Hf O Hf O O Hf O O Hf Hf Hf O Hf Hf O Hf O O O O O O O O Hf Hf O O O Hf Hf O Hf O O O O O Hf O O Hf Hf O O O Hf O O O O O Hf O O O Hf Hf O O O O Hf Hf Hf O O O O Sn Sn O O Sn O O O O Sn Nd O O O O O O Sn O Sn O O Nd", "tags": "11101100101010010100111100111001100011101110011100100000011110100000011022212222111112112111122221212221221222112112221111211121112221221121212111111111111111111111111", "positions_angstrom": [[9.063, 8.179, 10.909], [0.505, 3.842, 11.525], [9.839, 7.702, 9.602], [8.092, 8.083, 7.566], [0.083, 2.369, 8.802], [8.088, 6.909, 11.16], [3.524, 4.917, 7.591], [3.116, 3.634, 6.646], [2.323, 7.867, 12.237], [4.098, 6.416, 5.099], [1.724, 4.849, 11.212], [0.769, 2.7, 5.67], [1.322, 8.998, 11.794], [2.774, 8.664, 6.069], [2.64, 6.227, 7.232], [7.699, 1.509, 9.494], [5.498, 5.743, 5.731], [10.441, 3.309, 10.102], [1.29, 6.825, 5.143], [4.812, 10.078, 5.663], [4.007, 5.839, 11.351], [3.232, 4.556, 10.71], [9.699, 3.622, 16.501], [1.767, 9.509, 10.287], [6.309, 0.128, 5.857], [5.06, 5.32, 7.238], [4.074, 8.346, 9.988], [9.601, 2.185, 14.304], [3.323, 4.619, 9.123], [6.863, 2.955, 7.3], [2.055, 2.389, 6.626], [5.245, 2.083, 9.154], [3.848, 0.472, 10.588], [10.346, 6.828, 7.484], [1.585, 2.335, 8.184], [8.13, 5.674, 8.578], [8.327, 9.577, 10.48], [6.969, 9.705, 16.312], [7.935, 0.093, 15.4], [6.619, 6.899, 5.675], [8.811, 0.599, 10.211], [10.13, 0.863, 9.275], [9.835, 4.448, 12.447], [3.594, 10.123, 8.098], [2.75, 7.057, 5.838], [10.243, 8.517, 11.959], [7.098, 4.428, 10.736], [3.531, 8.153, 15.254], [6.418, 1.572, 5.098], [9.166, 7.465, 5.243], [9.108, 1.209, 11.709], [3.431, 10.082, 6.492], [10.021, 4.987, 5.733], [7.791, 7.989, 5.958], [2.642, 0.963, 6.128], [6.151, 4.342, 5.124], [6.517, 0.387, 7.442], [4.819, 7.222, 10.876], [3.806, 3.123, 11.139], [3.302, 9.746, 9.693], [4.735, 1.835, 10.7], [9.66, 3.036, 7.653], [7.325, 5.836, 10.086], [9.029, 7.041, 8.405], [10.364, 6.546, 5.873], [6.956, 3.012, 5.667], [6.589, 1.735, 8.328], [8.534, 3.008, 5.271], [9.867, 3.431, 6.078], [1.234, 2.658, 12.387], [5.767, 4.665, 15.397], [7.341, 9.453, 5.405], [6.024, 7.345, 23.896], [8.416, 9.094, 21.889], [3.216, 0.344, 23.843], [5.797, 0.445, 18.593], [5.695, 2.094, 22.085], [9.833, 0.341, 22.374], [6.023, 0.345, 23.896], [3.167, 9.095, 21.886], [9.11, 1.605, 16.196], [1.698, 2.364, 18.286], [4.133, 3.78, 20.181], [3.032, 1.941, 19.834], [0.519, 0.229, 18.42], [7.168, 9.094, 23.473], [2.982, 0.993, 15.621], [0.033, 3.822, 18.36], [4.582, 7.344, 22.369], [0.159, 0.536, 16.443], [3.171, 9.049, 19.701], [1.395, 5.094, 19.177], [9.453, 7.312, 20.299], [5.695, 5.594, 22.084], [3.166, 2.095, 21.887], [0.774, 0.341, 23.899], [3.166, 5.598, 21.887], [5.06, 3.298, 16.03], [8.464, 3.845, 23.848], [7.829, 5.744, 19.867], [1.92, 5.591, 23.474], [6.023, 3.845, 23.898], [0.444, 9.093, 22.086], [1.876, 7.51, 19.712], [7.169, 5.594, 23.474], [1.919, 2.092, 23.474], [9.233, 5.549, 18.441], [7.168, 2.093, 23.474], [0.774, 3.842, 23.902], [3.215, 3.844, 23.842], [6.931, 2.117, 18.048], [7.094, 0.345, 20.121], [8.416, 2.095, 21.89], [3.15, 2.673, 16.581], [4.34, 1.94, 18.232], [3.216, 7.345, 23.845], [9.832, 7.342, 22.374], [4.583, 3.845, 22.37], [4.392, 0.385, 20.211], [3.629, 4.495, 17.784], [9.579, 1.864, 18.279], [3.334, 5.73, 19.6], [0.444, 5.592, 22.087], [9.66, 0.321, 20.198], [4.304, 7.427, 20.321], [7.207, 7.596, 19.17], [0.443, 2.092, 22.089], [5.595, 3.806, 18.266], [7.102, 3.828, 19.816], [9.69, 3.593, 20.202], [0.776, 7.342, 23.899], [1.92, 9.091, 23.473], [9.832, 3.842, 22.375], [2.042, 6.129, 14.329], [8.465, 7.344, 23.849], [8.465, 0.343, 23.847], [10.069, 8.914, 18.412], [8.225, 2.079, 19.799], [4.583, 0.346, 22.371], [8.437, 9.173, 19.709], [5.694, 9.095, 22.083], [1.86, 0.284, 20.002], [8.416, 5.596, 21.889], [3.68, 6.942, 17.733], [0.279, 6.958, 18.672], [0.141, 1.179, 12.994], [1.943, 3.979, 15.78], [6.912, 4.356, 14.354], [2.771, 5.912, 16.232], [7.529, 9.918, 17.866], [4.812, 9.12, 18.319], [5.146, 7.719, 12.403], [5.887, 1.713, 11.787], [3.605, 7.103, 13.515], [0.025, 4.822, 14.687], [5.522, 0.042, 16.389], [2.305, 9.686, 17.821], [1.371, 10.212, 12.908], [6.293, 5.296, 16.849], [0.848, 6.363, 16.818], [6.608, 8.129, 16.187], [5.725, 7.232, 17.789], [4.532, 5.672, 14.93], [3.604, 9.768, 16.303], [5.68, 5.678, 19.172], [5.958, 6.69, 9.864], [7.499, 3.112, 12.46]]}, "structure_after_r2SCAN": {"cell_angstrom": [10.5, 10.5, 29.0], "elements": "Si Si O O Si O Si O O O O O Si O O O Si O O O O Si O O Si O O O O O Si O O O O O O Si O O Si O O O Si O O O O O O Si O Si O O O Si O Si Si O Si Si Si Si Si O Si O Si O O O O Hf O Hf O O Hf O O Hf Hf Hf O Hf Hf O Hf O O O O O O O O Hf Hf O O O Hf Hf O Hf O O O O O Hf O O Hf Hf O O O Hf O O O O O Hf O O O Hf Hf O O O O Hf Hf Hf O O O O Sn Sn O O Sn O O O O Sn Nd O O O O O O Sn O Sn O O Nd", "tags": "11101100101010010100111100111001100011101110011100100000011110100000011022212222111112112111122221212221221222112112221111211121112221221121212111111111111111111111111", "positions_angstrom": [[9.058, 8.19, 10.892], [0.492, 3.837, 11.523], [9.849, 7.701, 9.6], [8.092, 8.083, 7.566], [0.082, 2.342, 8.782], [8.092, 6.916, 11.154], [3.524, 4.917, 7.591], [3.116, 3.634, 6.646], [2.275, 7.815, 12.258], [4.098, 6.416, 5.099], [1.707, 4.836, 11.19], [0.769, 2.7, 5.67], [1.344, 8.975, 11.753], [2.774, 8.664, 6.069], [2.64, 6.227, 7.232], [7.704, 1.521, 9.491], [5.498, 5.743, 5.731], [10.464, 3.222, 10.127], [1.29, 6.825, 5.143], [4.812, 10.078, 5.663], [3.993, 5.824, 11.362], [3.215, 4.534, 10.7], [9.8, 3.354, 16.421], [1.784, 9.463, 10.244], [6.309, 0.128, 5.857], [5.06, 5.32, 7.238], [4.099, 8.341, 9.984], [9.555, 2.041, 14.229], [3.331, 4.63, 9.125], [6.863, 2.955, 7.3], [2.055, 2.389, 6.626], [5.244, 2.077, 9.155], [3.842, 0.462, 10.591], [10.346, 6.828, 7.484], [1.585, 2.335, 8.184], [8.13, 5.674, 8.578], [8.298, 9.564, 10.429], [7.115, 9.384, 16.166], [8.096, -0.231, 15.272], [6.619, 6.899, 5.675], [8.815, 0.569, 10.147], [10.122, 0.82, 9.198], [9.795, 4.435, 12.409], [3.594, 10.123, 8.098], [2.75, 7.057, 5.838], [10.237, 8.6, 11.922], [7.098, 4.421, 10.729], [3.572, 7.854, 15.177], [6.418, 1.572, 5.098], [9.166, 7.465, 5.243], [9.151, 1.175, 11.64], [3.431, 10.082, 6.492], [10.021, 4.987, 5.733], [7.791, 7.989, 5.958], [2.642, 0.963, 6.128], [6.151, 4.342, 5.124], [6.517, 0.387, 7.442], [4.842, 7.215, 10.862], [3.761, 3.095, 11.129], [3.32, 9.737, 9.681], [4.73, 1.827, 10.698], [9.66, 3.036, 7.653], [7.34, 5.826, 10.085], [9.029, 7.041, 8.405], [10.364, 6.546, 5.873], [6.956, 3.012, 5.667], [6.589, 1.735, 8.328], [8.534, 3.008, 5.271], [9.867, 3.431, 6.078], [1.188, 2.728, 12.529], [5.835, 4.411, 15.26], [7.341, 9.453, 5.405], [6.148, 7.04, 23.754], [8.54, 8.789, 21.747], [3.34, 0.039, 23.702], [5.928, 0.149, 18.438], [5.819, 1.79, 21.943], [9.957, 0.036, 22.232], [6.147, 0.04, 23.755], [3.291, 8.79, 21.745], [9.167, 1.341, 16.108], [1.831, 2.065, 18.156], [4.269, 3.472, 20.055], [3.174, 1.635, 19.693], [0.657, -0.049, 18.265], [7.292, 8.789, 23.332], [3.109, 0.686, 15.534], [0.172, 3.526, 18.232], [4.706, 7.04, 22.228], [0.255, 0.313, 16.296], [3.282, 8.746, 19.561], [1.53, 4.81, 19.04], [9.581, 7.024, 20.158], [5.819, 5.289, 21.942], [3.29, 1.791, 21.745], [0.898, 0.036, 23.758], [3.29, 5.293, 21.746], [5.178, 3.021, 15.897], [8.588, 3.54, 23.706], [7.938, 5.447, 19.733], [2.044, 5.287, 23.333], [6.148, 3.541, 23.756], [0.568, 8.788, 21.945], [1.982, 7.22, 19.582], [7.293, 5.289, 23.333], [2.043, 1.787, 23.333], [9.353, 5.252, 18.329], [7.292, 1.788, 23.333], [0.898, 3.538, 23.761], [3.339, 3.539, 23.701], [7.076, 1.814, 17.885], [7.222, 0.046, 19.969], [8.54, 1.79, 21.748], [3.274, 2.383, 16.447], [4.477, 1.642, 18.088], [3.34, 7.04, 23.704], [9.956, 7.037, 22.233], [4.707, 3.54, 22.228], [4.528, 0.081, 20.064], [3.754, 4.183, 17.669], [9.708, 1.578, 18.164], [3.456, 5.419, 19.465], [0.568, 5.287, 21.946], [9.79, 0.018, 20.053], [4.432, 7.134, 20.174], [7.319, 7.306, 19.042], [0.567, 1.788, 21.948], [5.728, 3.515, 18.112], [7.237, 3.524, 19.669], [9.833, 3.291, 20.077], [0.9, 7.037, 23.758], [2.045, 8.786, 23.332], [9.956, 3.537, 22.234], [2.095, 5.84, 14.21], [8.589, 7.04, 23.707], [8.589, 0.038, 23.705], [10.203, 8.621, 18.263], [8.355, 1.781, 19.666], [4.707, 0.041, 22.23], [8.567, 8.878, 19.558], [5.818, 8.79, 21.942], [1.988, -0.009, 19.87], [8.54, 5.291, 21.748], [3.798, 6.624, 17.614], [0.393, 6.667, 18.53], [0.167, 1.11, 12.926], [2.049, 3.697, 15.689], [6.984, 4.143, 14.219], [2.875, 5.623, 16.098], [7.666, 9.609, 17.726], [4.918, 8.822, 18.151], [5.138, 7.684, 12.398], [5.879, 1.727, 11.783], [3.592, 6.889, 13.391], [0.129, 4.513, 14.607], [5.678, -0.262, 16.245], [2.422, 9.402, 17.689], [1.469, 10.228, 12.82], [6.386, 5.026, 16.711], [0.958, 6.067, 16.693], [6.74, 7.809, 16.07], [5.837, 6.933, 17.658], [4.593, 5.4, 14.806], [3.757, 9.476, 16.194], [5.813, 5.375, 19.036], [5.963, 6.663, 9.857], [7.591, 3.031, 12.339]]}, "notes_on_the_results": {"known_limit": "Where our DFT code holds a lanthanide's 4f shell in the core, it uses pslibrary's PAW files with an added f projector. That projector was set by agreement with VASP, so a repeat in VASP isn't wholly independent. "}, "run_times": ["melt and quench of 2 cells with the learned potential PET-MAD, 64 runs (167 atoms): 2,183 to 5,127 s each on 4 vCPUs (AMD EPYC, Intel Xeon).", "r²SCAN relaxation in our DFT code, 128 runs (167 atoms): 126 to 1,354 s each on 16 vCPUs (AMD EPYC, Intel Xeon).", "HSE06 single point in our DFT code, 3 runs (167 atoms): 932 to 1,155 s each on 16 vCPUs (Intel Xeon)."]}